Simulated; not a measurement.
{"formula": "Cs2IBr", "space_group": "R-3m", "property": "refractive index and optical absorption", "method": {"name": "r²SCAN+rVV10 by independent particles, moved to HSE06's gap, without excitons, local fields, phonons or spin–orbit coupling", "program": "dft", "known_error": "In our tests on 54 crystals with direct gaps over 1.2 eV, it missed the refractive index measured below the gap by 3% on average, while Abbe numbers were about a quarter too high, and absorption near the edge was often only half the measured."}, "notes": ["If p, d or f levels of I form a band edge, spin–orbit coupling mixes them, which can shrink the spread between polarisations.", "The onsets rest on HSE06's gap, which is too narrow in such halides, and leave out excitons, which lower a real edge and so take back part of that error. In our tests on five, that gap lay from 1.5 eV under the measured edge of absorption to 0.3 above it.", "The remaining notes are on the crystal's structure and ground state.", "The gap of a halide in r²SCAN+rVV10 is typically 25 to 35% too narrow, by our tests.", "With spin–orbit coupling a gap in r²SCAN+rVV10 is usually too narrow, so it needn't be nearer the real one than the gap without."], "caution": "Some of these results are doubtful; see the notes after them.", "structure": {"cell": {"a": 5.262, "c": 25.794}, "sites": [["Cs", "6c", 0, 0, 0.244], ["I", "3a", 0, 0, 0], ["Br", "3b", 0, 0, 0.5]], "relaxed_in": "r²SCAN+rVV10", "starting_structure": "a calculated one from the Alexandria database"}, "values": {"refractive_index_at_long_wavelengths": 1.67, "electronic_permittivity": 2.78, "refractive_index_at_589_nm": 1.7, "birefringence_at_long_wavelengths": 0.003, "birefringence_at_589_nm": 0.004, "abbe_number": 31, "onset_of_direct_absorption_at_1_per_μm_eV": 5.05, "onset_above_band_gap_eV": 0.04, "onset_of_direct_absorption_at_10_per_μm_eV": 5.59, "direct_absorption_at_589_nm_per_μm": 0, "efficiency_of_an_ideal_solar_cell_0.5_μm_thick_by_direct_absorption_percent": 0.0}, "ground_state": {"method": "r²SCAN+rVV10", "program": "dft", "energy_above_hull_meV_per_atom": 45, "magnetic_order": "none"}, "notes_on_the_results": {"notes": ["Every transition is moved up by 0.58 eV, which makes the least direct gap 5.00 eV, as in HSE06. That is also its band gap.", "The transition across r²SCAN+rVV10's least direct gap, at Γ, is allowed: its Kane energy 2|p|²/m is 3.14 eV, as a mean over polarisations (4.7 across c and 0.00 along c). That is summed over the 2 transitions within about 0.03 eV of the lowest.", "Some polarisation reaches 1 per μm at 5.03 eV, and at 5.18 eV all of them do, a spread of 0.16 eV. By axis, it is first reached at 5.03 eV across c and 5.18 eV along c.", "Up to 12 eV, the mean ε₂, smoothed by 0.1 eV, has peaks of 3.2 at 7.1 eV, 4.3 at 8.7 eV and 1.8 at 10.4 eV.", "Spin–orbit coupling, which is left out, narrows the least direct gap by 0.32 eV, and may move the onsets by as much."]}, "run_times": {"this_property": ["HSE06 single point with band energies (4 atoms, 36 k-points, bands at 2 k-points): 7 s on 16 vCPUs (Intel Xeon).", "r²SCAN+rVV10 single point with independent-particle optics (4 atoms, 108 k-points, 55 bands, k·p interpolation between the k-points): 30 s on 4 vCPUs (Intel Xeon).", "r²SCAN+rVV10 single point with independent-particle optics (4 atoms, 108 k-points, 1 k-point for the optics, 16 empty bands): 21 s on 4 vCPUs (Intel Xeon).", "Together these used 5.3 vCPU-minutes."]}}